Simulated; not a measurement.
{"formula": "LaIr2B2C", "space_group": "I4/mmm", "property": "Mössbauer parameters", "of": {"nucleus": "193Ir"}, "method": {"name": "r²SCAN", "program": "dft", "known_error": "These runs use's own PAW data, which differ from the ground state's."}, "notes": ["Spin–orbit coupling is left out, which can move the gradients at and beside Ir. In our tests it moved some heavy elements' by next to nothing, and Bi's in Bi₂Se₃ by over half."], "structure": {"cell": {"a": 3.875, "c": 10.494}, "sites": [["La", "2a", 0, 0, 0], ["Ir", "4d", 0, 0.5, 0.25], ["B", "4e", 0, 0, 0.3554], ["C", "2b", 0, 0, 0.5]], "relaxed_in": "r²SCAN", "starting_structure": "a calculated one from the Materials Project"}, "values": {"sites": {"Ir": {"isomer_shift_mm_per_s": 0.48, "quadrupole_splitting_mm_per_s": 5.61, "Vzz_1e21_V_per_m2": 36.4, "asymmetry": 0, "Vzz_axis": "along c"}}}, "ground_state": {"method": "r²SCAN", "program": "dft", "energy_above_hull_meV_per_atom": 68, "magnetic_order": "none"}, "notes_on_the_results": {"notes": ["The parameters are for atoms at rest. Velocities are for the γ ray of 73 keV. The splitting has the sign of eQVzz, for the ground level's tabulated quadrupole moment Q of +751 mb (Stone, IAEA, INDC(NDS)-0833, 2021).", "By Löwdin's projections in the DFT code, Ir's d orbitals hold 7.91 electrons, and dxy + dx²−y² − (dxz + dyz)/2 − dz² is −0.29, with z along the axis of Vzz. These counts move charge from anions to cations, so they compare only between sites with like neighbours, and to about 0.03 electron. A positive imbalance makes Vzz more positive, but uneven p orbitals, which aren't counted, often outweigh it.", "The isomer shift is against Ir metal, from the density at the nucleus by a straight line that is fitted to the measured shifts of 7 sites. So few sites make the known error itself unsure, and five of them are complex ions, which we calculated in salts of our own choice."]}, "run_times": {"this_property": ["r²SCAN single point with electric field gradients (6 atoms, 5,400 k-points): 17 s on 4 vCPUs (Intel Xeon).", "r²SCAN single point with electric field gradients on a coarser k-mesh as a check (6 atoms, 2,304 k-points): 9 s on 4 vCPUs (AMD EPYC).", "r²SCAN single point (6 atoms, 1,125 k-points): 5 s on 4 vCPUs (AMD EPYC).", "Together these used 2.1 vCPU-minutes."]}}